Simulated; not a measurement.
{"formula": "Cm2Cl3", "space_group": "C2/m", "property": "relaxed structure and formation energy", "method": {"name": "r²SCAN+rVV10", "program": "dft", "known_error": "On compounds of Pa to Cm in our tests, with or without rVV10, it missed over 50 measured formation enthalpies by 0.07 to 0.08 eV per atom and 147 volumes by 2.2% on average."}, "notes": ["DFT took every step of the relaxation. No distortion of lower symmetry was looked for, except any that an order of spins or orbitals brings, so the crystal may be unstable against one.", "The values with spin–orbit coupling rest on a further run, with no atom moved and the spins started along c. All the others leave it out. With Pa to Cm we haven't tested the coupling's effect on the formation energy against measurement, and it can differ much between functionals and between programs.", "The hull is built from a list of measured and predicted phases of these elements, in the same method. Most of those were relaxed by a learned potential and then loosely by DFT, which in a few left the potential's cell as it was.", "In our tests the cohesive energies of Th to Cm missed by up to 1 eV per atom.", "The density takes Cm's mass number as 247.", "A label such as Cm1 counts that element's sites, in the structure's order.", "Our list of phases has no other structure of this formula, so none was compared.", "Nearly all the compounds of Cm from which the hull is built are copies of like elements' compounds, so a missing competing phase is likelier than usual.", "Curium has no stable isotope, so this crystal is radioactive.", "r²SCAN+rVV10 can choose the wrong magnetic order, or give one to a crystal that really has none."], "caution": "Some of these results are doubtful; see the notes after them.", "values": {"formation_energy_eV_per_atom": -2.064, "energy_above_hull_meV_per_atom": 40, "cohesive_energy_eV_per_atom": 4.51, "band_gap_eV": 0.83, "gap_is_direct": false, "least_direct_gap_eV": 0.88, "density_g_per_cm3": 7.37, "volume_Å3_per_atom": 27.04, "magnetic_order": "antiferromagnetic", "kind_of_order_is_decided_in_this_method": true, "net_moment_μB_per_formula_unit": 0.0, "formation_energy_with_spin_orbit_eV_per_atom": -2.035, "band_gap_with_spin_orbit_eV": 0.8, "dimensions_of_bonding": 3, "is_polar": false, "nearest_neighbours_Å": {"Cm–Cl": 2.77}, "neighbours": {"Cm1": "5 Cl (2 at 2.82, 2 at 2.85 and 1 at 3.09 Å) and 1 Cm at 3.43 Å", "Cm2": "5 Cl (2 at 2.77, 1 at 2.85 and 2 at 2.88 Å)", "Cl1": "3 Cm (1 at 2.85 and 2 at 2.88 Å)", "Cl2": "4 Cm (1 at 2.77, 2 at 2.85 and 1 at 3.09 Å)", "Cl3": "3 Cm (1 at 2.77 and 2 at 2.82 Å)"}, "lowest_mixture_of_other_formulas": [{"formula": "CmCl3", "space_group": "P6_3/m", "share_of_atoms": 0.8, "formation_energy_eV_per_atom": -2.631}, {"formula": "Cm", "share_of_atoms": 0.2}], "energy_above_that_mixture_meV_per_atom": 40}, "structure": {"cell": {"a": 15.283, "b": 3.907, "c": 10.201, "beta": 117.37}, "sites": [["Cm", "4i", 0.0889, 0, 0.4417], ["Cm", "4i", 0.3647, 0, 0.2074], ["Cl", "4i", 0.1582, 0, 0.0132], ["Cl", "4i", 0.2697, 0, 0.382], ["Cl", "4i", 0.4493, 0, 0.7771]], "relaxed_in": "r²SCAN+rVV10", "before_relaxation": {"source": "a guess, made by putting other elements into another crystal's structure, with its cell estimated from like compounds, by learned potentials and a fit to DFT's volumes", "space_group": "C2/m", "cell": {"a": 15.439, "b": 4.034, "c": 10.377, "beta": 118.32}, "sites": [["Cm", "4i", 0.0891, 0, 0.4515], ["Cm", "4i", 0.3598, 0, 0.2087], ["Cl", "4i", 0.1599, 0, 0.0046], ["Cl", "4i", 0.272, 0, 0.3791], ["Cl", "4i", 0.4568, 0, 0.759]]}}, "notes_on_the_results": {"notes": ["Through its 5 Cl, Cm1 shares edges with 4 Cm, and corners with 5 Cm (Cm–Cl–Cm 83 to 155°). Through its 5 Cl, Cm2 shares edges with 2 Cm, and corners with 7 Cm (Cm–Cl–Cm 83 to 155°).", "The formation energy is relative to antiferromagnetic distorted double hcp Cm and Cl₂ molecules.", "The band gap is indirect, from a point near k = (0, 0.37, 0.5) to a point near k = (0, 0.43, 0). The least direct gap lies at a point near k = (0, 0.43, 0). Here k is in the reciprocal axes of the conventional cell.", "At its size, the gap in r²SCAN+rVV10 is typically 20 to 40% too narrow, by our tests, and can be under half the real one."]}, "run_times": {"relaxation_and_ground_state": ["r²SCAN+rVV10 single point, 9 runs (10 atoms, spin-polarised): from 25 s to 86 s (both of those: 54 k-points, light settings) on 4 vCPUs, summing to 7.9 min.", "r²SCAN+rVV10 single point, 24 runs (spin-polarised): from 12 s (10 atoms, 80 k-points, light settings) to 53 s (20 atoms, 40 k-points, light settings) on 16 vCPUs, summing to 9.4 min.", "r²SCAN+rVV10 relaxation, 2 runs (10 atoms, 81 k-points, spin-polarised): 96 s (7 steps) and 4.1 min (12 steps) on 16 vCPUs.", "r²SCAN+rVV10 single point with band energies, 3 runs (10 atoms, spin-polarised): from 29 s (54 k-points, bands at 12 k-points) to 57 s (144 k-points, bands at 141 k-points) on 16 vCPUs (AMD EPYC), summing to 2.0 min.", "r²SCAN+rVV10+SOC single point with band energies (10 atoms, 54 k-points, bands at 12 k-points): 2.5 min on 16 vCPUs (AMD EPYC).", "Together these used 5.8 vCPU-hours."]}}